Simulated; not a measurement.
{"formula": "EuMgCdTl", "space_group": "F-43m", "property": "magnetic ground state among collinear orders", "method": {"name": "r²SCAN", "program": "dft", "known_error": "On compounds whose moments are Eu's in our tests, it told rightly whether a magnet has a net moment or is an antiferromagnet in 40 of 65, gave a net moment to 25 of the 51 antiferromagnets, and gave moments to all 6 that have no magnetic order. Its competing phases and elements may have used any of our builds. Put on one zero, their energies agreed within 0.13 meV per atom in nine of ten, but about one magnetic run in fifty ended in another state."}, "notes": ["The moments are spins alone, and a site's is that within a sphere whose radius is about 0.4 of its atom's shortest bond.", "The values with spin–orbit coupling rest on a further run, with no atom moved and the spins started along c. All the others leave it out.", "r²SCAN puts Eu's filled 4f levels too high, which narrows the gap of a compound of divalent Eu or closes it, and its volume can be 5% too small.", "r²SCAN can choose the wrong magnetic order in a metal."], "caution": "Some of these results are doubtful; see the notes after them.", "values": {"magnetic_order": "antiferromagnetic", "kind_of_order_is_decided_in_this_method": true, "net_moment_μB_per_formula_unit": 0.0, "site_moments_μB": {"Eu": [6.86, -6.86]}, "with_spin_orbit": {"sizes_of_spin_moments_μB": {"Eu": 6.81}}, "without_it_on_the_same_k_points": {"sizes_of_spin_moments_μB": {"Eu": 6.85}}, "list_of_orders": [{"order": "the ground state's order (spins opposed in half of the Eu–Eu pairs at 5.26 Å and all at 7.43 Å)", "energy_meV_per_magnetic_atom": -31}, {"order": "spins opposed in 2/3 of the Eu–Eu pairs at 5.26 Å and 1/3 at 7.43 Å", "energy_meV_per_magnetic_atom": -27}, {"order": "spins opposed in 2/3 of the Eu–Eu pairs at 5.26 Å and none at 7.43 Å", "energy_meV_per_magnetic_atom": -22}, {"order": "parallel spins", "energy_meV_per_magnetic_atom": 0}]}, "structure": {"cell": {"a": 7.434}, "sites": [["Eu", "4a", 0, 0, 0], ["Mg", "4b", 0.5, 0.5, 0.5], ["Cd", "4c", 0.25, 0.25, 0.25], ["Tl", "4d", 0.75, 0.75, 0.75]], "relaxed_in": "r²SCAN", "starting_structure": "a calculated one from the Alexandria database"}, "ground_state": {"method": "r²SCAN", "program": "dft", "energy_above_hull_meV_per_atom": 0}, "notes_on_the_results": {"notes": ["By their coarse meshes of k-points, the list's energies can be several meV off.", "Spins are opposed in half of the Eu–Eu pairs at 5.26 Å and in all at 7.43 Å. The spins form alternating (111) layers, 4.3 Å apart.", "This is the lowest state found from four collinear starts. The list's distances and energies, per Eu, are from rougher runs with fewer k-points, on the structure relaxed from parallel spins. With the full k-points, and relaxed only where that promised a gain, this state lies 28 meV per Eu below parallel spins. Relaxing this order promised next to no gain, so its structure is the one to which the parallel start relaxed."]}}